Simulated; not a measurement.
{"formula": "W13Mo3", "space_group": "Amm2", "property": "electric field gradients and quadrupole couplings", "method": {"name": "r²SCAN", "program": "dft", "known_error": "In our tests on 74 crystals, 83 quadrupole couplings of various elements lay typically 10% from the measured ones, and within 25% four times in five, though small ones can be far off."}, "notes": ["The gradients are for atoms at rest. Vzz is the tensor's principal value of largest size. A coupling is the size of eQVzz/h, for the isotope's tabulated quadrupole moment Q (Stone, IAEA, INDC(NDS)-0833, 2021). A site's number counts its element's sites in the structure's order.", "Spin–orbit coupling is left out, which can move the gradients at and beside W. In our tests it moved some heavy elements' by next to nothing, and Bi's in Bi₂Se₃ by over half.", "We haven't compared a gradient at W1, W2, W3, W4, W5 and W7 with measurement, so the known error doesn't cover it."], "caution": "Some of these results are doubtful; see the notes after them.", "structure": {"cell": {"a": 6.332, "b": 8.953, "c": 8.953}, "sites": [["W", "2a", 0, 0, 0], ["W", "2a", 0, 0, 0.4991], ["W", "2b", 0.5, 0, 0.4993], ["W", "4c", 0.2501, 0, 0.7498], ["W", "4d", 0, 0.2497, 0.2496], ["W", "4e", 0.5, 0.2496, 0.2496], ["W", "8f", 0.2502, 0.2498, 0.9996], ["Mo", "2b", 0.5, 0, 0.9998], ["Mo", "4c", 0.2502, 0, 0.2495]], "relaxed_in": "r²SCAN", "starting_structure": "a calculated one from the Alexandria database"}, "values": {"sites": {"W1": {"Vzz_1e21_V_per_m2": 2.38, "asymmetry": 0.47}, "W2": {"Vzz_1e21_V_per_m2": 2.16, "asymmetry": 0.9}, "W3": {"Vzz_1e21_V_per_m2": -2.71, "asymmetry": 0.01}, "W4": {"Vzz_1e21_V_per_m2": 2.41, "asymmetry": 0.45}, "W5": {"Vzz_1e21_V_per_m2": 2.77, "asymmetry": 0.37}, "W6": {"Vzz_1e21_V_per_m2": null}, "W7": {"Vzz_1e21_V_per_m2": 2.61, "asymmetry": 0.53}, "Mo1": {"Vzz_1e21_V_per_m2": 0.89, "asymmetry": 0.88, "Vzz_axis": "along c", "isotope": "95Mo", "quadrupole_coupling_size_MHz": 0.474, "highest_NQR_line_MHz": 0.128}, "Mo2": {"Vzz_1e21_V_per_m2": 0.87, "asymmetry": 0.29, "Vzz_axis": "along its bonds to Mo and W", "isotope": "95Mo", "quadrupole_coupling_size_MHz": 0.46, "highest_NQR_line_MHz": 0.136}}}, "ground_state": {"method": "r²SCAN", "program": "dft", "energy_above_hull_meV_per_atom": 3, "magnetic_order": "none"}, "notes_on_the_results": {"notes": ["In 10²¹ V/m², Vzz comes out as −2.17 (asymmetry 0.93) at W6. That isn't given as a value, since it changes much with the k-points.", "At Mo1, a coarser mesh of k-points changes the gradient by 16%.", "At Mo2, a coarser mesh of k-points changes the gradient by 24%.", "By Löwdin's projections, Mo1's d orbitals hold 5.28 electrons, and dxy + dx²−y² − (dxz + dyz)/2 − dz² is +0.02, with z along the axis of Vzz; Mo2's d orbitals hold 5.29 electrons, and dxy + dx²−y² − (dxz + dyz)/2 − dz² is +0.02, with z along the axis of Vzz. These counts move charge from anions to cations, so they compare only between sites with like neighbours, and to about 0.03 electron. A positive imbalance makes Vzz more positive, but uneven p orbitals, which aren't counted, often outweigh it.", "At W1, W2, W3, W4, W5 and W7, a coarser mesh of k-points may change the gradient by up to a quarter, or by 0.04 × 10²¹ V/m² where it is small.", "Where the asymmetry is near 1, Vzz's sign and axis say little."]}, "run_times": {"this_property": ["r²SCAN single point with electric field gradients, 2 runs (16 atoms): 14 s (360 k-points) and 32 s (700 k-points) on 16 vCPUs (AMD EPYC).", "r²SCAN single point (16 atoms, 360 k-points): 35 s on 16 vCPUs (AMD EPYC).", "Together these used 22 vCPU-minutes."]}}